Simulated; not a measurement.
{"formula": "C4H20Cl4CoN2O4", "space_group": "P-1", "property": "magnetic ordering temperature, exchange couplings and magnons", "method": {"name": "r²SCAN+U+rVV10 (U = 2.3 eV on Co) fit to collinear orders' energies, with a classical Monte Carlo", "program": "The DFT code and UppASD 6.0.2", "known_error": "On oxides and fluorides with a U it was mostly too low, and came within a quarter of the measured ordering temperature for 7 of 9 in our first test but only 1 of 11 in a second, where it gave 0.1 to 2 times the measured one, and it was far too high for a ferromagnetic iodide."}, "notes": ["These values belong to the calculated collinear order, which may well not be the real one, and another order would have others.", "The couplings are from the energies of collinear orders, with the relaxed crystal held. 14 runs were made, in cells of up to 70 atoms. The k-meshes have 16 to 18 points.", "The model leaves out anisotropy, which can hold a collinear order against a small gain.", "The Curie–Weiss temperature is much rougher than an ordering temperature, and can have the wrong sign where couplings compete.", "A coupling's neighbours are the number of such pairs that an atom of its first site has, on average.", "With the same couplings, quantum spins S would have mean-field and Curie–Weiss temperatures (S + 1)/S times as large as these classical ones.", "With a U the couplings and magnons may still be too strong. Classical spins order too low, which can hide that in the temperature.", "The remaining notes are on the crystal's structure and ground state.", "In our tests on oxides, the gap in r²SCAN with a U missed measured ones by 0.5 eV on average, and was about as often too wide as too narrow.", "r²SCAN+U+rVV10 can choose the wrong magnetic order, or give one to a crystal that really has none."], "caution": "Some of these results are doubtful; see the notes after them.", "values": {"curie_temperature_K": null, "mean_field_temperature_K": null, "curie_weiss_temperature_K": -2.8, "model_keeps_the_order": false, "magnon_bandwidth_meV": null, "mean_spins_with_what_they_induce_μB": {"Co": 3.0}, "chief_couplings": [{"pair": "Co–Co", "distance_Å": 6.23, "neighbours": 2, "J_meV": -0.35}, {"pair": "Co–Co", "distance_Å": 8.35, "neighbours": 2, "J_meV": -0.01}]}, "structure": {"cell": {"a": 6.227, "b": 6.551, "c": 8.347, "alpha": 83.02, "beta": 86.02, "gamma": 85.74}, "sites": [["N", "2i", 0.309, 0.2568, 0.4266], ["H", "2i", 0.0384, 0.4988, 0.2283], ["H", "2i", 0.0893, 0.8061, 0.73], ["H", "2i", 0.1715, 0.4367, 0.0446], ["H", "2i", 0.2146, 0.8024, 0.2349], ["H", "2i", 0.2205, 0.3689, 0.4829], ["H", "2i", 0.231, 0.1225, 0.4505], ["H", "2i", 0.3941, 0.8466, 0.1013], ["H", "2i", 0.4362, 0.1948, 0.1978], ["H", "2i", 0.4567, 0.2344, 0.4787], ["H", "2i", 0.4435, 0.4549, 0.2367], ["Co", "1a", 0, 0, 0], ["C", "2i", 0.1348, 0.3788, 0.1706], ["C", "2i", 0.3449, 0.3221, 0.25], ["O", "2i", 0.0086, 0.2046, 0.173], ["O", "2i", 0.2417, 0.8181, 0.1172], ["Cl", "2i", 0.2088, 0.7504, 0.4907], ["Cl", "2i", 0.277, 0.1623, 0.8174]], "relaxed_in": "r²SCAN+U+rVV10 (U = 2.3 eV on Co)", "starting_structure": "a measured one from the Crystallography Open Database"}, "ground_state": {"method": "r²SCAN+U+rVV10", "program": "dft", "energy_above_hull_meV_per_atom": 79, "magnetic_order": "ferromagnetic", "kind_of_order_is_decided_in_this_method": false}, "notes_on_the_results": {"notes": ["They are fitted to E = −Σ J e·e over pairs of unit vectors, so a positive J favours parallel spins. There are 4 couplings, out to 8.7 Å, which take in those of longer bonds. Of the couplings, 2 are too small to tell from none, and taken as none. The fit misses the energies by 0.01 meV per spin, where those energies span 0.73 meV per spin. One of the orders lies 0.72 meV per spin below the calculated order.", "All of one atom's couplings add up to: Co −0.73 meV.", "Cooled in UppASD, the model ends in a spiral or canted state, 0.73 meV per spin below this order. In that state the Co–Co pairs at 6.23 Å that are parallel in this order have a mean cosine of −1.00, and the Co–Co pairs at 8.35 Å that are parallel in this order have a mean cosine of −1.00.", "In a classical Monte Carlo (UppASD) the cooled state orders at 0.44 K, against 2.8 K in mean field. Since that state isn't the collinear order that was calculated, neither of its temperatures is given as a value. In one direction its order has next to no stiffness, since its layers or chains are hardly coupled or since couplings cancel, and a lone layer or chain of such spins never quite orders. So the Monte Carlo's figure is only an estimate: the temperature at which the order spreads across the finite sample that was simulated, or across one of its layers. Whether and where the real crystal orders would depend on its anisotropy and on quantum fluctuations, which are left out.", "The remaining notes are on the crystal's structure and ground state.", "The magnetic order is undecided, since the lowest states are too close to rank with confidence.", "The gap depends on the order: in r²SCAN+U+rVV10 and on the same k-points, another state, with opposed spins and no net moment, has a gap that is 0.10 eV wider."]}, "run_times": {"this_property": ["r²SCAN+U+rVV10 single point, 14 runs (70 atoms, spin-polarised): from 20 s to 42 s (both of those: 18 k-points) on 16 vCPUs (Intel Xeon), summing to 6.4 min.", "UppASD, classical Heisenberg Monte Carlo temperature scan with the model's ground state (1 spin and 2 couplings per cell, supercells of some thousands of spins): 24 s on 16 vCPUs (Intel Xeon).", "Together these used 1.8 vCPU-hours."]}}